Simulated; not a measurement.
{"formula": "C6H4CsNO3", "space_group": "P2_1/c", "property": "point defect", "of": {"defect": "S on O's site", "site": ["O", "4e", 0.3035, 0.0677, 0.9731]}, "method": {"name": "HSE06 supercell at one k-point, with the atoms held where r²SCAN+rVV10 left them after a search in PBEsol, and corrected for its size", "program": "VASP 6.6.1, with our DFT code for the band gap and the permittivities, and pydefect 0.10.1 for the correction", "known_error": "This sort of defect wasn't checked systematically, but donors' levels deeper than 0.1 eV were 0.3 eV from measured ones on average, and anion vacancies' 0.5 eV; it binds localised holes less deeply than our study in r²SCAN, by up to 2 eV in the widest gaps."}, "notes": ["Charges from +2 to −2 were calculated, in a supercell of 120 atoms whose images lie 11.1 Å apart. There, at one mean-value k-point, away from Γ, VASP relaxed 17 defect structures with PBEsol, and then, with r²SCAN+rVV10, the best at each charge that the defect held. A relaxation stops, often at its first step in the second functional, once it is predicted to gain under 4 meV more in the first or 8 meV in the second, and that gain is counted. One that runs out of steps may have up to 50 meV left. The size correction (after Kumagai and Oba) uses a static permittivity of 4.3 to 4.7 by axis. Of three sites it is on the one that is lowest at a charge of 0, by 0.02 and 0.11 eV in PBEsol. Its other charges were started only there, and on another site its levels may differ.", "An electron that might trap itself beside it wasn't sought.", "The remaining notes are on the crystal's structure and ground state.", "The gap in r²SCAN+rVV10 is typically 20 to 30% too narrow, by our tests."], "caution": "Some of these results are doubtful; see the notes after them.", "structure": {"cell": {"a": 8.124, "b": 7.637, "c": 11.691, "beta": 91.81}, "sites": [["Cs", "4e", 0.0095, 0.1448, 0.1293], ["C", "4e", 0.2112, 0.6348, 0.1298], ["C", "4e", 0.2638, 0.1539, 0.3862], ["C", "4e", 0.337, 0.0095, 0.3405], ["C", "4e", 0.3615, 0.2038, 0.93], ["C", "4e", 0.397, 0.6327, 0.1226], ["C", "4e", 0.4906, 0.0041, 0.6632], ["O", "4e", 0.1438, 0.4945, 0.1576], ["O", "4e", 0.1415, 0.7204, 0.6112], ["O", "4e", 0.3035, 0.0677, 0.9731], ["N", "4e", 0.4704, 0.7235, 0.5788], ["H", "4e", 0.131, 0.1659, 0.3904], ["H", "4e", 0.2613, 0.5952, 0.8044], ["H", "4e", 0.3979, 0.6213, 0.5483], ["H", "4e", 0.4294, 0.1172, 0.6975]], "relaxed_in": "r²SCAN+rVV10", "starting_structure": "a measured one from the Crystallography Open Database"}, "values": {"stable_charges": null, "transition_levels": null}, "ground_state": {"method": "r²SCAN+rVV10", "program": "our DFT code", "energy_above_hull_meV_per_atom": 153, "magnetic_order": "none"}, "notes_on_the_results": {"notes": ["VASP then ran HSE06 on three of the defect's structures and on the perfect cell, with the atoms held. Those are the states that were stable in r²SCAN or might become so, and the hybrid hasn't tested any other charge. The valence-band top is the perfect cell's highest level, moved by r²SCAN's step from its k-point to the true top, and the gap of 3.8 eV is HSE06's by our DFT code.", "Its levels in HSE06 aren't settled, since the study in r²SCAN, with self-interaction taken out, traps a hole on it, and the hybrid binds it less than that study does, and by under 0.6 eV if at all, on a structure from that study.", "Counting from the valence-band top, the study from r²SCAN+rVV10's energies, in the same gap, has (+1/0) at 0.79 eV. That study's energy at a charge of +1 isn't plain r²SCAN's, whose self-interaction tends to spread a carrier. The trapped hole's energy is taken from its orbital, as calculated in the same structure without that carrier.", "These further numbers aren't settled. By HSE06's own states, at +1, 0 and −1, (+1/0) lies 0.15 eV inside the valence band, and (0/−1) lies 0.06 eV below the conduction-band bottom. The energy of so spread an electron depends on the cell. At its one k-point, the perfect crystal's lowest empty level lies 0.04 eV above the conduction-band bottom, and the electron gains up to 0.09 eV by exchange with itself.", "The remaining notes are on the crystal's structure and ground state.", "Its volume ends 5% smaller than in the measured structure from which it began."]}, "run_times": {"this_property": ["Our DFT code, r²SCAN single point, 2 runs (60 atoms): 10 s (18 k-points) and 18 s (60 k-points) on 16 vCPUs (AMD EPYC).", "Our DFT code, r²SCAN single point with band energies, 4 runs (60 atoms): from 11 s (24 k-points, bands at 4 k-points) to 26 s (18 k-points, bands at 48 k-points) on 16 vCPUs (AMD EPYC), summing to 69 s.", "Our DFT code, HSE06 single point with band energies (60 atoms, 18 k-points, bands at 4 k-points): 5.3 min on 32 vCPUs (AMD EPYC).", "Our DFT code, r²SCAN DFPT Γ-point phonons, permittivity and Born charges with their ground state (60 atoms, 18 k-points, further k-points of its own for the field's response): 2.7 min on 16 vCPUs (AMD EPYC).", "pydefect, finite-size charge corrections, 38 runs: 2 to 15 s each on 4 vCPUs (AMD EPYC), summing to 4.4 min.", "Its runs, timed or not, include those on the perfect crystal, and the semilocal search for the defect's structures."]}}